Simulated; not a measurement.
{"formula": "CaInF5", "space_group": "C2/c", "property": "point defect", "of": {"defect": "Ca on In's site"}, "method": {"name": "DD-RSH-CAM supercell at one k-point, with the atoms held where r²SCAN left them after a search in PBEsol, and corrected for its size", "program": "VASP 6.6.1, with our DFT code for the band gap and the permittivities, and pydefect 0.10.1 for the correction"}, "notes": ["Charges from +3 to −1 were calculated, in a supercell of 70 atoms whose images lie 10.4 Å apart. There, at one mean-value k-point, away from Γ, VASP relaxed 15 defect structures with PBEsol, and then, with r²SCAN, the best at each charge that the defect held. A relaxation stops, often at its first step in the second functional, once it is predicted to gain under 4 meV more in the first or 8 meV in the second, and that gain is counted. One that runs out of steps may have up to 50 meV left. The size correction (after Kumagai and Oba) uses a static permittivity of 4.7 to 9.2 by axis.", "VASP then ran DD-RSH-CAM on four of the defect's structures and on the perfect cell, with the atoms held. Those are the states that were stable in r²SCAN or might become so, and the hybrid hasn't tested any other charge. The valence-band top is the perfect cell's highest level, moved by r²SCAN's step from its k-point to the true top, and the gap of 11.7 eV is DD-RSH-CAM's by our DFT code. DD-RSH-CAM's share of exact exchange falls from 100% at short range to 49% at long range, which is the inverse of the crystal's electronic permittivity, and is half way between at 0.3 Å.", "This Ca has no valence electron left to give once the defect's charge is −1, so at +1 the further holes are on the host's atoms. Only the nearest neighbours are listed, so longer bonds may be left out.", "The remaining notes are on the crystal's structure and ground state.", "The gap of a halide in r²SCAN is typically 25 to 35% too narrow, by our tests."], "caution": "Some of these results are doubtful; see the notes after them.", "structure": {"cell": {"a": 9.325, "b": 6.735, "c": 7.945, "beta": 115.2}, "sites": [["Ca", "4e", 0, 0.4613, 0.25], ["In", "4a", 0, 0, 0], ["F", "4e", 0, 0.1044, 0.25], ["F", "8f", 0.0122, 0.3052, 0.9661], ["F", "8f", 0.2397, 0.025, 0.6255]], "relaxed_in": "r²SCAN", "starting_structure": "a calculated one, made by putting other elements into a structure from the Materials Project or the Crystallography Open Database and relaxing it with the learned potential PET-OMat"}, "values": {"host_band_gap_eV": 11.71, "stable_charges": [1, 0, -1], "further_charges_may_be_stable": true, "transition_levels": [{"charges": "+1/0", "above_valence_band_eV": 2.05, "below_conduction_band_eV": 9.66}, {"charges": "0/-1", "above_valence_band_eV": 4.68, "below_conduction_band_eV": 7.03}]}, "ground_state": {"method": "r²SCAN", "program": "our DFT code", "energy_above_hull_meV_per_atom": 32, "magnetic_order": "none"}, "notes_on_the_results": {"notes": ["As the Fermi level rises through the gap, the defect's charge goes from +1 to 0, then −1. (+1/0) lies 2.05 eV above the valence-band top and 9.66 eV below the conduction-band bottom. (0/−1) lies 4.68 eV above the valence-band top and 7.03 eV below the conduction-band bottom.", "Counting from the valence-band top, the study from r²SCAN's energies, in HSE06's gap of 7.4 eV, has (0/−1) at 3.30 eV. That puts (0/−1) 4.07 eV below HSE06's conduction-band bottom. That study's energy at a charge of 0 isn't plain r²SCAN's, whose self-interaction tends to spread a carrier. The trapped hole's energy is taken from its orbital, as calculated in the same structure without that carrier.", "At a charge of −1, it has 6 F at 2.16 to 2.24 Å, where In had 6 F at 2.03 to 2.11 Å. At a charge of 0, with one unpaired electron and 95% of the atoms' spin on one F, it has 6 F at 2.08 to 2.48 Å, where In had 6 F at 2.03 to 2.11 Å, and lies 0.4 Å off the site. At a charge of +1, it has 5 F at 2.06 to 2.37 Å, where In had 6 F at 2.03 to 2.11 Å (of which 1 F is now 3.13 Å away), and lies 0.3 Å off the site, and 2 F atoms have moved 1.2 to 1.4 Å off their sites, and two F have formed a bond of 1.63 Å.", "At a charge of +1, DD-RSH-CAM leaves a force of 3.4 eV/Å, net of any in the perfect cell, on an atom, so that state might gain up to some tenths of an eV by relaxing. With self-interaction taken out, the study in r²SCAN traps a hole 3.30 eV from the valence-band top, at a charge of 0. Methods can differ by half an eV or more on such a carrier, even on one structure.", "No starting structure put a second hole into the first one's distortion, so a state with two may lie lower than any here, which would deepen its level or add one.", "In the study in r²SCAN, the last hole at a charge of +1 is bound hardly more deeply, if at all, than one that traps itself in the perfect crystal, which gains 1.83 eV with its self-interaction avoided. So it may belong or pass to the host, and that charge may not be stable. In our tests on seven alkali halides, DD-RSH-CAM's gap was within 0.45 eV of the measured one in five, and 0.8 and 1.3 eV too wide in the two fluorides. So this gap may be too wide, and levels may lie nearer one edge or both than is given.", "Another form of this crystal is 1 meV per atom lower, so this one may be unstable to a distortion that this supercell can't hold."], "on_the_method": {"known_error": "This sort of defect wasn't checked systematically, but donors' levels deeper than 0.1 eV were 0.4 eV from measured ones on average, and anion vacancies' 0.2 eV."}}, "run_times": {"this_property": ["Our DFT code, r²SCAN DFPT permittivity and Born charges with their ground state (14 atoms, 48 k-points, further k-points of its own for the field's response): 9 s on 16 vCPUs (AMD EPYC).", "Our DFT code, RPA@r²SCAN dielectric matrix at one q-point with its ground state (14 atoms, 3 k-points, 942 empty bands, 150 eV screening cutoff): 13 s on 16 vCPUs (Intel Xeon).", "Our DFT code, DD-RSH-CAM single point (14 atoms, 30 k-points): 66 s on 16 vCPUs (Intel Xeon).", "Our DFT code, DD-RSH-CAM's screened stand-in single point with band energies (14 atoms, 30 k-points, bands at 2 k-points): 1.9 min on 16 vCPUs (Intel Xeon).", "Our DFT code, r²SCAN single point (14 atoms, 48 k-points): 11 s on 4 vCPUs (Intel Xeon).", "Our DFT code, HSE06 single point with band energies (14 atoms, 30 k-points, bands at 2 k-points): 34 s on 16 vCPUs (AMD EPYC).", "Our DFT code, r²SCAN single point with band energies (14 atoms, 98 k-points, bands at 4 k-points): 17 s on 4 vCPUs (Intel Xeon).", "Our DFT code, r²SCAN DFPT Γ-point phonons, permittivity and Born charges with their ground state (14 atoms, 48 k-points, further k-points of its own for the field's response): 26 s on 16 vCPUs (AMD EPYC).", "pydefect, finite-size charge corrections, 25 runs: 2 to 4 s each on 4 vCPUs, summing to 56 s.", "Its runs, timed or not, include those on the perfect crystal, and the semilocal search for the defect's structures."]}}